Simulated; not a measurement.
{"formula": "Sr2ZnN2", "space_group": "I4/mmm", "property": "surface energy and band edges", "of": {"face": "(1 1 0)", "termination": "Sr2ZnN2, with Sr2ZnN2 at 2.72 Å beneath it as cut"}, "method": {"name": "r²SCAN on a slab, with HSE06 for the band edges that are marked so", "program": "dft", "known_error": "In our tests on ten faces, ionisation energies were on average 0.4 eV off in HSE06 and 0.8 in r²SCAN, and up to 1.1 and 1.7 too low (MgO), and seven faces' affinities 0.3 and 0.4 eV off on average, and up to 0.9 and 1.2; the surface energy is untested."}, "notes": ["The cut breaks 11.5 Sr–N (2.73 Å) bonds per nm², for the two new faces together.", "The slab is bare and stoichiometric. A learned potential (PET-OMat) chose its cut and starting positions, from which r²SCAN relaxed it, with its middle held. A reconstruction may have been missed.", "The remaining notes are on the crystal's structure and ground state.", "The gap in r²SCAN is typically 20 to 30% too narrow, by our tests."], "values": {"surface_energy_J_per_m2": 0.59, "ionisation_energy_eV": 3.26, "electron_affinity_eV": 2.12, "ionisation_energy_hse06_eV": 3.62, "electron_affinity_hse06_eV": 1.95, "gap_at_face_eV": 1.14, "tensile_surface_stress_averaged_over_directions_N_per_m": 1.1, "outer_atoms_move_out_from_slab_middle_A": {"Sr": -0.04, "N": -0.1, "Zn": 0.02}}, "structure": {"cell": {"a": 3.853, "c": 12.773}, "sites": [["Sr", "4e", 0, 0, 0.3415], ["Zn", "2a", 0, 0, 0], ["N", "4e", 0, 0, 0.1425]], "relaxed_in": "r²SCAN", "starting_structure": "a measured one from the Crystallography Open Database", "slab": {"atoms": 40, "thickness_A": 21.8, "surface_cell": {"a": 5.45, "b": 6.94, "gamma": 113.1}}}, "ground_state": {"method": "r²SCAN", "program": "dft", "energy_above_hull_meV_per_atom": 0, "magnetic_order": "none"}, "run_times": {"this_property": ["The learned potential PET-OMat, first guess at the structure, which DFT may not use (5 atoms): 8 s on 4 vCPUs (Intel Xeon).", "The learned potential PET-OMat, screening and relaxations of candidate slabs, 3 runs (at most 128 atoms): from 23 s (1 face) to 3.5 min (13 faces) on 16 vCPUs (AMD EPYC), summing to 4.4 min.", "r²SCAN relaxation in a fixed cell, 4 runs (cell with vacuum): from 12 s (30 atoms, 9 k-points, 4 steps) to 20 s (30 atoms, 36 k-points, 6 steps) on 16 vCPUs (AMD EPYC), summing to 59 s.", "r²SCAN relaxation in a fixed cell, 2 runs (cell with vacuum): 13 s (10 atoms, 25 k-points, 4 steps) and 16 s (15 atoms, 36 k-points, 2 steps) on 4 vCPUs (AMD EPYC).", "r²SCAN single point, 9 runs: from 7 s (5 atoms, 144 k-points) to 30 s (30 atoms, 16 k-points, cell with vacuum) on 4 vCPUs (AMD EPYC), summing to 2.3 min.", "r²SCAN single point, 3 runs (cell with vacuum): from 14 s (20 atoms, 64 k-points) to 26 s (30 atoms, 64 k-points) on 16 vCPUs (AMD EPYC), summing to 56 s.", "r²SCAN single point with band energies, 3 runs (cell with vacuum): from 11 s (15 atoms, 64 k-points, bands at 23 k-points) to 33 s (30 atoms, 64 k-points, bands at 32 k-points) on 16 vCPUs (AMD EPYC), summing to 77 s.", "r²SCAN single point with band energies, 2 runs (5 atoms, bands at 1 k-point): 4 s (64 k-points) and 5 s (147 k-points) on 4 vCPUs (AMD EPYC).", "HSE06 single point with band energies (5 atoms, 147 k-points, bands at 3 k-points): 9 s on 16 vCPUs (AMD EPYC).", "HSE06 single point, 3 runs (cell with vacuum): from 25 s (10 atoms, 25 k-points) to 5.7 min (20 atoms, 15 k-points) on 16 vCPUs (AMD EPYC), summing to 9.8 min.", "Together these used 4.9 vCPU-hours.", "These runs were for 3 cuts of its faces together."]}}